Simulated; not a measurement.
{"formula": "ZrGeTe4", "space_group": "Cmc2_1", "property": "an insulator's quasiparticle gap, as photoemission measures it", "method": {"name": "G₀W₀, starting from the crystal as relaxed in r²SCAN+rVV10", "program": "dft", "settings": {"start": "r²SCAN"}, "as_run": ["G₀W₀ from r²SCAN, by the DFT code, on the structure that r²SCAN+rVV10 relaxed in the DFT code, with the screening's full dependence on frequency and without spin–orbit coupling or phonons."], "by_quantity": ["band gap, least direct gap: G₀W₀ from r²SCAN"], "in_general": "One step of many-body perturbation theory corrects a starting functional's band edges for screened exchange and correlation. Excitons, phonons and spin–orbit coupling, which usually lower absorption edges, are left out. Started from r²SCAN it averaged 0.1 eV above 24 simple solids' measured gaps, and started from HSE06 0.3, scattering by 0.2. From r²SCAN, shallow filled d levels left gaps too narrow, by 1.4 eV in CuCl and 0.5 in ZnO, probably partly because our basis is incomplete. The DFT code calculates the quasiparticle levels. Our own scripts extrapolate them in plane waves and k-points, interpolate the corrections onto the crystal's denser bands, and for heavy atoms may estimate spin–orbit coupling from its effect in r²SCAN."}, "notes": ["G₀W₀ from r²SCAN, by the DFT code, on the structure that r²SCAN+rVV10 relaxed in the DFT code, with the screening's full dependence on frequency and without spin–orbit coupling or phonons."], "caution": "Some of these results are doubtful; see the notes after them.", "values": {"band_gap_by_G₀W₀_from_r²SCAN_in_eV": 0.78, "least_direct_gap_by_G₀W₀_from_r²SCAN_in_eV": 0.89, "excess_of_the_least_direct_gap_over_the_band_gap_by_G₀W₀_from_r²SCAN_in_eV": 0.11}, "structure": {"cell": {"a": 4.007, "b": 16.194, "c": 11.078}, "sites": [["Zr", "4a", 0, 0.1529, 0], ["Ge", "4a", 0, 0.2716, 0.1911], ["Te", "4a", 0, 0.1208, 0.7264], ["Te", "4a", 0, 0.2217, 0.4233], ["Te", "4a", 0, 0.3994, 0.6859], ["Te", "4a", 0, 0.4815, 0.4698]], "relaxed_in": "r²SCAN+rVV10", "starting_structure": "a measured one from the Crystallography Open Database"}, "notes_on_the_results": {"notes": ["Band gap by G₀W₀: 0.78 eV, indirect, from the zone-boundary point k = (0, 1, 0) to the zone-boundary point k = (0, 0, 0.5). The least direct gap is 0.89 eV, at the zone-boundary point k = (0, 1, 0). Here k is in the reciprocal axes of the conventional cell.", "In r²SCAN without rVV10, G₀W₀'s two edge states lie 0.47 eV apart. With bare exact exchange in place of r²SCAN's exchange and correlation they would lie 5.1 eV apart, so screening takes back 4.3 eV. The quasiparticles' weights Z are 0.75 at the top and 0.74 at the bottom.", "Convergence: 20 k-points, with the screening and the empty bands cut off at 100 eV, give an unconverged 0.75 eV. Extrapolating the mesh, from 10 and 20 points, changes that by −0.02 eV. Extrapolating the basis, by runs with harder PAW files and cutoffs of up to 260 eV on a coarser mesh, and by a remainder that is fitted to higher cutoffs in small cells, changes it by +0.05 eV. An edge lies between the mesh's points, where the correction is interpolated. The numerical error is about ±0.06 eV, mostly from the basis.", "Spin–orbit coupling narrows r²SCAN's gap by 0.10 eV, and with its effect on each edge G₀W₀ would give about 0.68 eV."], "on_the_method": {"caveats": ["An edge lies between the mesh's points, where the correction is interpolated. The numerical error is about ±0.06 eV, mostly from the basis."], "uncertainty_of_the_calculation": {"band gap": "0.06 eV"}}}, "run_times": {"this_calculation": ["G₀W₀@r²SCAN quasiparticle energies with their ground state, 3 runs (12 atoms): from 47 s (3 k-points, 906 bands, 100 eV screening cutoff) to 2.8 min (10 k-points, 906 bands, 100 eV screening cutoff) on 4 vCPUs (Intel Xeon), summing to 5.2 min.", "G₀W₀@r²SCAN quasiparticle energies with their ground state, 2 runs (12 atoms): 77 s (3 k-points, 1,820 bands, 165 eV screening cutoff) and 86 s (20 k-points, 906 bands, 100 eV screening cutoff) on 16 vCPUs (AMD EPYC).", "G₀W₀@r²SCAN quasiparticle energies with their ground state (12 atoms, 3 k-points, 3,512 bands, 260 eV screening cutoff): 2.8 min on 60 vCPUs (AMD EPYC).", "r²SCAN+rVV10 single point with band energies, 2 runs (12 atoms, 81 k-points): 18 s (bands at 10 k-points) and 25 s (bands at 2 k-points) on 4 vCPUs.", "r²SCAN single point, 2 runs (12 atoms): 9 s (24 k-points) and 18 s (120 k-points) on 4 vCPUs (AMD EPYC).", "r²SCAN single point with band energies (12 atoms, 81 k-points, bands at 100 k-points): 24 s on 16 vCPUs (AMD EPYC).", "r²SCAN single point with band energies, 2 runs (12 atoms, 81 k-points): 25 s (bands at 2 k-points) and 30 s (bands at 18 k-points) on 4 vCPUs.", "r²SCAN+SOC single point with band energies (12 atoms, 81 k-points, with a search for the band edges over many further k-points): 33 s on 16 vCPUs (AMD EPYC).", "Together these used 4.3 vCPU-hours."]}}